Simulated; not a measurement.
{"formula": "La12MgCo6", "space_group": "Im-3", "property": "magnetic ordering temperature, exchange couplings and magnons", "method": {"name": "r²SCAN linear response, with a classical Monte Carlo", "program": "The DFT code and UppASD 6.0.2"}, "notes": ["The spins are turned slightly, with all the electrons free to relax, and the energy is mapped on E = −Σ J e·e over pairs of unit vectors, so a positive J favours parallel spins.", "The model leaves out anisotropy, which can hold a collinear order against a small gain.", "The Curie–Weiss temperature is much rougher than an ordering temperature, and can have the wrong sign where couplings compete.", "A coupling's neighbours are the number of such pairs that an atom of its first site has, on average.", "The remaining notes are on the crystal's structure and ground state.", "r²SCAN puts the magnetic metals Cr, Fe and Co too low in energy beside many of their compounds, so one that has been made can seem unstable, most of all where that element is among its competing phases.", "r²SCAN can give a metal moments that are too large, or that the real one lacks, and can choose the wrong order."], "caution": "Some of these results are doubtful; see the notes after them.", "structure": {"cell": {"a": 10.241}, "sites": [["La", "24g", 0, 0.1939, 0.3125], ["Mg", "2a", 0, 0, 0], ["Co", "12e", 0.1101, 0, 0.5]], "relaxed_in": "r²SCAN", "starting_structure": "a calculated one from the Alexandria database"}, "values": {"curie_temperature_K": null, "mean_field_temperature_K": null, "curie_weiss_temperature_K": 162, "model_keeps_the_order": false, "magnon_bandwidth_meV": null, "mean_spins_by_hirshfeld_partitioning_μB": {"Co": 0.81}, "chief_couplings": [{"pair": "Co–Co", "distance_Å": 2.26, "neighbours": 1, "spins": "parallel", "J_meV": 76.2}, {"pair": "Co–Co", "distance_Å": 4.15, "neighbours": 4, "spins": "67% opposed", "J_meV": -4.0}, {"pair": "Co–Co", "distance_Å": 6.35, "neighbours": 4, "spins": "67% opposed", "J_meV": 2.7}, {"pair": "Co–Co", "distance_Å": 6.59, "neighbours": 8, "spins": "67% opposed", "J_meV": {"from": -2.3, "to": -1.7}}, {"pair": "Co–Co", "distance_Å": 8.16, "neighbours": 8, "spins": "67% opposed", "J_meV": -0.8}, {"pair": "Co–Co", "distance_Å": 10.24, "neighbours": 6, "spins": "parallel", "J_meV": {"from": -1.8, "to": -0.3}}]}, "ground_state": {"method": "r²SCAN", "program": "dft", "energy_above_hull_meV_per_atom": 52, "magnetic_order": "ferrimagnetic"}, "notes_on_the_results": {"notes": ["In this calculation it is a metal. The moment on La (0.16 μB) counts as induced, and not as a spin. Induced moments are by Hirshfeld's partitioning. The spins of Co are given the atoms' own moments, by Hirshfeld's partitioning, since the DFT code's figure for the moment that turns with each is much smaller, or of the other sign. The magnons depend on that choice, and are rough.", "All of one atom's couplings add up to: Co +85.0 meV. In such a sum each counts as positive where it favours this order. The model fades them out between 12 and 24 Å, and each sum is of the faded ones, though the chief couplings are given whole. Pairs that the crystal's symmetry relates have different couplings in this order, which no Heisenberg model on a rigid lattice would give. One cause may be that the order strains the cell, so that the pairs' lengths differ from those listed by up to 0.02 Å. The couplings are therefore averaged, and then add up to: Co +80.2 meV. In the model, parallel spins lie 19 meV per spin above this order, with the structure held.", "Cooled in UppASD, the model ends in a spiral or canted state, 4.3 meV per spin below this order. That gain is 9.7% of the cooled state's energy. In that state the Co–Co pairs at 6.59 Å that are opposed in this order have a mean cosine of 0.00, and the Co–Co pairs at 10.24 Å that are parallel in this order have a mean cosine of −1.00. That is for the averaged couplings. With those that were calculated, a small turn lowers this order's energy markedly, so a canted state or another order may lie lower.", "In a classical Monte Carlo (UppASD) the cooled state orders at 50 K, against 344 K in mean field. Since that state isn't the collinear order that was calculated, neither of its temperatures is given as a value. Couplings from small turns may not hold so far from the calculated order, so they suggest only that turning some spins would lower it. Moments this small change their size as they turn, which the model leaves out, so the temperatures may be wrong by a factor of two or more. In a ferrimagnet the Curie–Weiss temperature describes only the susceptibility far above the transition, and says little about the transition itself.", "The response is on a k-mesh of 192 points, with a smearing of 0.1 eV.", "A metal's distant couplings converge slowly. In our test on 142 metals of up to 16 atoms, by the force theorem, a k-mesh 1.5 times as fine, with the couplings faded out by 36 Å, changed the mean-field temperature by a median 1%. It changed those stiffnesses and magnon speeds that we would give as values by a median 3%, and one in ten by over 14%, and it reversed the order's stability against small turns in 9 of the metals.", "The remaining notes are on the crystal's structure and ground state.", "A non-collinear magnetic order, of which none was calculated, is likely to be lower.", "In its magnetic order, a distortion strains the crystal by up to 0.2% and shifts atoms by up to 0.01 Å, which is averaged out in the structure that is given."]}, "run_times": {"this_property": ["r²SCAN single point (19 atoms, 3×3×3 k-mesh, spin-polarised, light settings): 54 s on 4 vCPUs (Intel Xeon).", "r²SCAN single point with exchange couplings (19 atoms, 192 k-points, spin-polarised): 37 min on 16 vCPUs (Intel Xeon).", "UppASD, classical Heisenberg Monte Carlo temperature scan with the model's ground state (6 spins and 1,945 couplings per cell, supercells of some thousands of spins): 6.0 min on 2 vCPUs (Intel Xeon).", "Together these used 10 vCPU-hours."]}}